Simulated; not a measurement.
{"formula": "Ni2PaTeO8", "space_group": "Cmmm", "property": "magnetic ground state among collinear orders", "method": {"name": "r²SCAN+U (U = 2.4 eV on Ni)", "program": "dft", "known_error": "On oxides and halides with a U in our tests, it told rightly whether a magnet has a net moment or is an antiferromagnet in 158 of 184, missed measured ordered moments by 0.3 μB on average, and gave an order to 10 of 11 that really have none."}, "notes": ["The moments are spins alone, and a site's is that within a sphere whose radius is about 0.4 of its atom's shortest bond.", "A label such as O1 counts that element's sites, in the structure's order.", "The values with spin–orbit coupling rest on a further run, with no atom moved and the spins started along c. All the others leave it out.", "The polarisation is averaged over about 0.1 eV.", "Moments that are too large can reverse the polarisation's sign, as they do in iron.", "Few compounds of Pa have been made, so a missing competing phase is likelier than usual."], "caution": "Some of these results are doubtful; see the notes after them.", "structure": {"cell": {"a": 6.439, "b": 6.448, "c": 6.714}, "sites": [["Ni", "4k", 0, 0, 0.2695], ["Pa", "2b", 0.5, 0, 0], ["Te", "2c", 0.5, 0, 0.5], ["O", "4g", 0.1873, 0, 0], ["O", "4h", 0.2051, 0, 0.5], ["O", "8n", 0, 0.3041, 0.2792]], "relaxed_in": "r²SCAN+U (U = 2.4 eV on Ni)", "starting_structure": "a calculated one from the Alexandria database"}, "values": {"magnetic_order": "ferromagnetic", "kind_of_order_is_decided_in_this_method": false, "net_moment_μB_per_formula_unit": 3.02, "magnetisation_T": 0.25, "site_moments_μB": {"Ni": 1.57, "Pa": -0.04, "O1": -0.08}, "spin_polarisation_at_fermi_level_percent": 64, "with_spin_orbit": {"sizes_of_spin_moments_μB": {"Ni": 1.57}, "net_spin_moment_μB_per_formula_unit": 3.05}, "without_it_on_the_same_k_points": {"sizes_of_spin_moments_μB": {"Ni": 1.57}, "net_spin_moment_μB_per_formula_unit": 3.02}, "list_of_orders": [{"order": "parallel spins", "energy_meV_per_magnetic_atom": 0}, {"order": "spins opposed in none of the Ni–Ni pairs at 3.10 Å, none at 3.62 Å and all at 4.56 Å", "energy_meV_per_magnetic_atom": 1.3}, {"order": "spins opposed in none of the Ni–Ni pairs at 3.10 Å, all at 3.62 Å and all at 4.56 Å", "energy_meV_per_magnetic_atom": 7.2}, {"order": "spins opposed in none of the Ni–Ni pairs at 3.10 Å, all at 3.62 Å and none at 4.56 Å", "energy_meV_per_magnetic_atom": 15.6}, {"order": "spins opposed in all of the Ni–Ni pairs at 3.10 Å, all at 3.62 Å and none at 4.56 Å", "energy_meV_per_magnetic_atom": 35}]}, "ground_state": {"method": "r²SCAN+U", "program": "dft", "energy_above_hull_meV_per_atom": 128}, "notes_on_the_results": {"notes": ["By their coarse meshes of k-points, the list's energies can be several meV off.", "The magnetic order is undecided, since the lowest states are too close to rank with confidence. One of them has opposed spins and no net moment, and the values are for another.", "This is the lowest state found from 13 collinear starts. The list's distances and energies, per Ni, are from rougher runs with fewer k-points, on the structure relaxed from parallel spins. With the two compared states relaxed and with the full k-points, the best other state lies 1.0 meV per Ni higher. The list leaves out further states, from +35 up.", "The electrons with a U may settle in several states, and this is the lowest that a search found in this cell.", "The ground state's Fermi level lies about 0.5 eV below a gap of about 2.1 eV, with 1 hole between them for every 12 atoms. The minority spin has a gap of 2.55 eV, with the Fermi level within 0.05 eV of its lower edge.", "The crystal comes out as a metal with its U, which suits insulators: a U favours moments, and an order of charges or orbitals that would open a gap can be missed."]}}